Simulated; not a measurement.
{"formula": "BiPS4", "space_group": "Ibca", "property": "surface energy and band edges", "of": {"face": "(1 1 2)", "terminations": ["S, with S at 0.09 Å, half a plane of S at 0.46 Å and 2 S at 1.35 Å beneath it as cut", "2 S, with half a plane of S at 0.20 Å and 2 S at 1.08 Å beneath it as cut"]}, "method": {"name": "r²SCAN+rVV10 on a slab, with HSE06 for the band edges that are marked so", "program": "dft", "known_error": "In our tests on ten faces, ionisation energies were on average 0.4 eV off in HSE06 and 0.8 in r²SCAN, and up to 1.1 and 1.7 too low (MgO), and seven faces' affinities 0.3 and 0.4 eV off on average, and up to 0.9 and 1.2; the surface energy is untested."}, "notes": ["The cut isn't flat, but goes round some atoms.", "The slab's two sides differ, so its energy and stress are their means, and any pair of numbers is in the order of the terminations.", "The slab is bare and stoichiometric. A learned potential (PET-OMat) chose its cut and starting positions, from which r²SCAN+rVV10 relaxed it, with its middle held. A reconstruction may have been missed.", "The remaining notes are on the crystal's structure and ground state.", "Without spin–orbit coupling, the gap in r²SCAN+rVV10 of a compound of Pb, Bi or Po can be far wider than the real one, as it is in PbTe and Bi₂Te₃.", "With spin–orbit coupling a gap in r²SCAN+rVV10 is usually too narrow, so it needn't be nearer the real one than the gap without."], "caution": "The crystal's structure or ground state is in some doubt; see the notes after the results.", "structure": {"cell": {"a": 11.058, "b": 10.6, "c": 19.535}, "sites": [["Bi", "8e", 0, 0.25, 0.1059], ["Bi", "8e", 0, 0.25, 0.3624], ["P", "8c", 0.0366, 0, 0.25], ["P", "8d", 0.25, 0.2814, 0], ["S", "16f", 0.0707, 0.0046, 0.6646], ["S", "16f", 0.0958, 0.1108, 0.4964], ["S", "16f", 0.1409, 0.1584, 0.2578], ["S", "16f", 0.2404, 0.1738, 0.0864]], "relaxed_in": "r²SCAN+rVV10", "starting_structure": "a measured one from the Crystallography Open Database", "slab": {"atoms": 144, "thickness_A": 18.1, "surface_cell": {"a": 12.41, "b": 15.32, "gamma": 91.5}}}, "values": {"mean_surface_energy_J_per_m2": 0.27, "ionisation_energy_eV": [6.48, 6.5], "electron_affinity_eV": [4.7, 4.72], "ionisation_energy_hse06_eV": [6.88, 6.88], "electron_affinity_hse06_eV": [4.59, 4.6], "mean_tensile_surface_stress_averaged_over_directions_N_per_m": 0.2, "outer_atoms_move_out_from_slab_middle_A": [{"S": -0.19}, {"S": -0.27}]}, "ground_state": {"method": "r²SCAN+rVV10", "program": "dft", "energy_above_hull_meV_per_atom": 0, "magnetic_order": "none"}, "notes_on_the_results": {"notes": ["The cut breaks 6.3 Bi–S (2.75 to 3.15 Å) bonds per nm², besides 1.1 Bi–S (3.19 Å) contacts, for the two new faces together.", "The values leave out spin–orbit coupling, which takes the crystal's gap from 1.78 to 1.40 eV, and can move both band edges.", "The remaining notes are on the crystal's structure and ground state.", "An estimate puts this formula's other structure higher. It rests on a stored DFT result in the DFT code's r²SCAN+D4, shifted by a fit to the scale of the DFT code's r²SCAN+rVV10. Only the shift depends on a structure that a learned potential relaxed.", "The ground state's band edges weren't searched for again with spin–orbit coupling, so its gap with that may be too wide."]}, "run_times": {"this_property": ["The learned potential PET-OMat, first guess at the structure, which DFT may not use (48 atoms): 11 s on 4 vCPUs (AMD EPYC).", "The learned potential PET-OMat, screening and relaxations of candidate slabs, 4 runs: from 2.3 min (at most 128 atoms, 1 face) to 10 min (at most 128 atoms, 9 faces) on 16 vCPUs (AMD EPYC), summing to 24 min.", "r²SCAN+rVV10 relaxation in a fixed cell, 6 runs (4 k-points, cell with vacuum): from 63 s (96 atoms, 7 steps) to 5.4 min (144 atoms, 8 steps) on 16 vCPUs (Intel Xeon), summing to 19 min.", "r²SCAN+rVV10 single point, 13 runs: from 11 s (48 atoms, 12 k-points) to 2.1 min (144 atoms, 4 k-points, cell with vacuum) on 16 vCPUs (Intel Xeon), summing to 11 min.", "r²SCAN+rVV10 single point with band energies, 5 runs: from 10 s (48 atoms, 12 k-points, bands at 1 k-point) to 5.5 min (144 atoms, 4 k-points, bands at 14 k-points, cell with vacuum) on 16 vCPUs (Intel Xeon), summing to 14 min.", "HSE06 single point with band energies (48 atoms, 9 k-points, bands at 2 k-points): 63 s on 32 vCPUs (AMD EPYC).", "HSE06 single point, 3 runs (96 atoms, cell with vacuum): from 1.9 min (1 k-point) to 3.1 min (2 k-points) on 16 vCPUs (Intel Xeon), summing to 7.3 min.", "Together these used 21 vCPU-hours.", "These runs were for 3 cuts of its faces together."]}}